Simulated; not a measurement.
{"material": "amorphous Ge₄₀Sb₉Te₅₁", "nominal_atomic_percent": {"Ge": 40.0, "Sb": 9.0, "Te": 51.0}, "how_its_cells_were_made": "A learned potential (a NEP) cooled 6 melts of about 99 atoms (starting temperature 1200 K) at 0.7 to 6.3 K/ps, under 0.3 GPa, and another, PET-MAD, annealed them. VASP, in r²SCAN+rVV10 without spin, then relaxed each glass's atoms and volume at 0 K. The melts were cooled under a load, which was chosen to bring six trial glasses near their measured densities. So fast a quench leaves more disorder than a real glass has, and the composition may really crystallise or unmix.", "remarks": ["Some of these results are doubtful; see the notes after them."], "cell": "Number 4 of 5. One cell's values scatter about the glass's.", "atoms_in_the_cell": {"Ge": 39, "Sb": 8, "Te": 50}, "structure": {"method": "A learned potential's quench, last relaxed in r²SCAN+rVV10 by our DFT code.", "cubic_cell_side_angstrom": 14.388, "positions_angstrom": {"Ge": [[4.67, 8.58, 5.14], [4.85, 10.36, 1.81], [5.26, 6.85, 1.8], [4.43, 10.5, 10.57], [5.47, 12.68, 2.41], [3.81, 13.79, 8.08], [6.64, 1.05, 5.16], [2.74, 0.44, 5.91], [6.95, 10.55, 10.28], [10.2, 12.32, 0.18], [14.01, 11.07, 0.9], [6.27, 2.89, 0.6], [4.21, 11.3, 8.23], [11.03, 9.0, 2.78], [8.72, 11.94, 3.88], [14.09, 10.57, 8.12], [2.4, 3.82, 13.29], [1.97, 8.0, 8.83], [7.47, 1.48, 2.56], [0.48, 5.41, 1.85], [9.87, 4.43, 8.64], [9.2, 10.45, 12.94], [11.45, 11.71, 5.88], [2.46, 9.31, 1.99], [4.1, 2.31, 2.21], [2.18, 1.71, 11.84], [12.43, 13.84, 9.64], [12.94, 0.9, 5.76], [5.35, 3.53, 11.26], [0.9, 6.53, 5.45], [1.7, 13.77, 3.79], [4.8, 4.35, 13.54], [6.51, 7.62, 8.67], [12.24, 7.34, 8.03], [11.29, 3.46, 5.15], [12.63, 13.27, 12.11], [0.35, 0.07, 8.7], [2.33, 13.97, 10.16], [13.37, 1.53, 14.24]], "Sb": [[7.11, 1.55, 11.46], [3.54, 11.76, 12.78], [9.79, 4.9, 1.67], [8.21, 6.19, 5.26], [8.29, 6.04, 12.22], [8.7, 13.41, 8.33], [14.04, 5.05, 10.55], [12.42, 7.27, 13.66]], "Te": [[8.81, 8.77, 10.74], [8.56, 3.28, 13.31], [13.49, 8.42, 5.83], [12.01, 10.77, 12.78], [1.71, 9.8, 13.73], [10.99, 5.96, 4.06], [1.09, 11.19, 3.49], [7.65, 13.62, 1.17], [1.05, 11.61, 10.35], [6.76, 4.81, 2.63], [1.86, 5.65, 7.74], [0.03, 12.92, 6.55], [4.22, 2.48, 4.94], [0.41, 13.7, 13.53], [13.86, 0.71, 3.24], [3.29, 3.12, 9.77], [3.97, 7.92, 10.49], [12.54, 4.68, 0.47], [13.79, 2.31, 11.51], [2.43, 9.82, 6.93], [9.82, 8.0, 0.35], [10.9, 0.36, 13.46], [6.16, 0.72, 8.18], [11.28, 5.75, 11.2], [0.03, 4.33, 4.31], [12.39, 4.61, 7.55], [5.72, 6.84, 13.49], [9.74, 13.91, 5.53], [13.62, 8.43, 1.86], [6.72, 10.62, 7.63], [8.2, 12.6, 11.32], [5.89, 10.48, 13.81], [10.44, 1.16, 9.28], [14.07, 8.27, 10.06], [10.07, 2.12, 2.51], [6.73, 8.82, 2.93], [1.57, 2.89, 1.25], [11.37, 11.55, 8.73], [5.02, 0.72, 13.12], [3.33, 14.14, 1.66], [11.33, 11.8, 2.54], [9.47, 9.87, 5.52], [2.95, 6.85, 3.77], [6.95, 5.1, 9.84], [8.63, 3.5, 6.15], [0.82, 2.1, 6.95], [5.4, 6.38, 6.51], [9.25, 7.04, 7.75], [1.16, 6.1, 12.77], [5.68, 12.85, 4.95]]}}, "density": {"method": "The volume that VASP's r²SCAN+rVV10 gave after the learned potential's quench.", "known_error": "It was about 4% under the measured density in 32 chalcogenide glasses and films.", "g_per_cm3": 5.68}, "thermal_conductivity": {"method": "Calculated by the harmonic theory of Allen and Feldman, in r²SCAN+rVV10 without spin, by our plane-wave PAW DFT code. That relaxed the cell's atoms again at its volume, to 0.003 eV/Å, and found its force constants by perturbation theory, at 300 eV and Γ. They were interpolated to 4×4×4 wavevectors. The long-ranged forces of the Born charges are left out in this cell, where the filled and empty levels at that k-point, which may be a defect's, lie within 0.5 eV, and the levels there are smeared by 0.05 eV. A mode's diffusivity sums its couplings to the others by the heat flux, and we gave that sum's delta function a Gaussian's standard deviation of 0.32 meV, which is four spacings of the lower half of the modes. The modes have Bose–Einstein statistics, and the structure is frozen at every temperature. Anharmonicity, the long free paths of sound waves, any electrons' heat and a film's interfaces are left out.", "known_error": "It usually reads low, and it failed its check on changes. For about 35 chalcogenide glasses and films at room temperature, it gave a median of about 0.75 of the measured value, and 0.6 to 1.15 for eight in ten. Most bulk selenides read about 0.7, as did Ge₂Sb₂Te₅, the best-measured film, while one laboratory's films and two Te-rich glasses mostly read high. It followed the changes among bulk Ge–Ga–Se glasses, but among like tellurides it did worse than assuming none. Other temperatures are unchecked, and many such glasses soften or crystallise below 600 K.", "cautions": ["Some of these results are doubtful; see the notes after them."], "at_300_k_w_per_m_k": 0.2, "along_x_y_and_z_at_300_k_w_per_m_k": [0.217, 0.17, 0.214], "by_temperature_w_per_m_k": {"100 K": 0.186, "150 K": 0.195, "200 K": 0.198, "250 K": 0.2, "300 K": 0.2, "400 K": 0.201, "500 K": 0.202, "600 K": 0.202}, "notes_on_the_results": {"cautions": ["In this cell, some interpolated modes away from Γ are imaginary, and are left out."]}}, "notes_on_the_results": {"remarks": ["1 of the 6 melts showed Bragg peaks at first, and ended amorphous only when cooled again, faster.", "1 of the 6 melts ended with crystallites or stacked layers, and is left out."]}, "run_times": ["r²SCAN+rVV10 relaxation, perturbation theory and Allen–Feldman sums in our DFT code (97 atoms): 891 s on 16 vCPUs (AMD EPYC)."]}